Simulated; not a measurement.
{"title": "SiCl₂(g) + Cl* → SiCl₃*, at a surface Ge atom on Cl-covered Ge(111)", "sort": "insertion in a surface bond", "process": "epitaxy on Ge from the vapour, or its doping, pretreatment or contamination", "equation": "SiCl₂(g) + Cl* → SiCl₃*", "surface": "Cl-covered Ge(111): unreconstructed. Each dangling bond bears Cl. The site is a surface Ge atom. In the equation, * marks a group on the surface.", "molecules": ["dichlorosilylene"], "series": [{"series": "insertion in a surface bond, as the crystal changes (reaction: SiCl₂(g) + Cl* → SiCl₃*; face: (111); cover of the other sites: Cl)", "what_changes": "the crystal", "here": "Ge, at a surface Ge atom"}, {"series": "insertion in a surface bond, as the face changes (reaction: SiCl₂(g) + Cl* → SiCl₃*; crystal: Ge; cover of the other sites: Cl; at a surface Ge atom)", "what_changes": "the face", "here": "(111)"}, {"series": "insertion in a surface bond, as the reaction changes (crystal: Ge; face: (111); cover of the other sites: Cl; at a surface Ge atom)", "what_changes": "the reaction", "here": "SiCl₂(g) + Cl* → SiCl₃*"}], "method": {"slab": "The slab has 8 atomic layers, and was built at the bulk's r²SCAN+rVV10 lattice constants. Its lowest two layers are held, as is the underside's ending of H. The top's reconstruction and cover were chosen, and weren't tested against others. For this record DFT relaxed all but the 27 held atoms of the slab's 90 (Ge₇₂H₉Cl₉), in a periodic cell of 12.00 by 12.00 Å at 120° (1.25 nm²) that is 30 Å high.", "dft": "Plane-wave PAW DFT in our DFT code, with a cutoff of 510 eV (around which the plane waves fade out), a 2×2 mesh of k-points shifted from Γ by 0.5 and 0.5 of a step, Gaussian smearing of 0.02 eV and a dipole correction. Each gas is one molecule in a box, at the same cutoff. Structures were converged on r²SCAN+rVV10's own forces, to 0.03 eV/Å unless a doubt says otherwise, by our optimiser, in which a learned potential only chooses the next point. Each energy is then a single point with a search for lower electronic states, magnetic ones included. The values in HSE06-D3(BJ), rev-vdW-DF2 and RPBE are such single points on r²SCAN+rVV10's structures, and not those methods' own minima or saddles. RPBE has no dispersion term, so can put a state that dispersion binds, as it does a large adsorbed molecule, far too high.", "search": "Paths were searched with the potential PET-MAD (PET-MAD-S 1.6, learned from r²SCAN without spin), with D3(BJ) added. From 1 choice of reacting atoms it relaxed 107 poses with the bonds half made, tried to climb from 13 of them to saddles, and drove the bonds from 10 other starts, and found 10 paths, repeats included. 2 of the lowest paths were then tried in DFT. The record gives one that runs downhill from the gas if there is one, and otherwise the lowest, preferring those without side reactions. Each saddle has a negative curvature in DFT, and was followed down on both sides. A lower path, or another reaction altogether, may exist. Any barrier between the gas and the path's start wasn't searched for in DFT.", "clusters": "A value “on a cluster” is the slab's in HSE06-D3(BJ), plus the named method's less HSE06-D3(BJ)'s on H9Cl3Ge4Si, which is cut from each structure around the reacting atoms, with H on its 9 cut bonds. A gas is its own cluster. Those runs are our DFT code's, all-electron and scalar-relativistic, with the functionals in x2c-TZVPPall with added diffuse functions, and with no counterpoise correction. CCSD(T) is on restricted Hartree–Fock orbitals, with a frozen core and frozen natural orbitals, in x2c-TZVPPall, and MP2 adds the step to x2c-QZVPPall with diffuse functions, without extrapolating. Whatever the cluster leaves out, such as most of a molecule's binding by dispersion, stays the hybrid's. As a test of the cut, the change from r²SCAN+rVV10 to HSE06-D3(BJ) in the barrier differs by 0.01 eV between cluster and slab, or 2% of that value.", "zero_point_terms": "They are harmonic, from the vibrations of 8 atoms at and around the reacting bonds, with all the others held. Each is for r²SCAN+rVV10's own states, and needn't suit a method whose value is between others.", "warnings": "The optimiser's points go through the program's interface for dynamics, which can warn of a trajectory's energy whenever the search jumps to an unrelated structure. A real change of electronic state at a given structure shows against its single point, and is then listed as a doubt."}, "known_errors": ["This sort of step hasn't been checked against measurements. Where 17 of our saddles' energies from the gas were set against experiments, mostly for small molecules on silicon and metals, r²SCAN+rVV10 was off by 0.38 eV on average (70% of their mean size), and too low in 16. On the same structures the error was 0.30 eV (55%) in rev-vdW-DF2, 0.28 eV (51%) in RPBE.", "In 94 random steps of this kind, a second search with two to four times the tries found a path more than 0.1 eV lower, or one with no barrier, in 6, where barriers averaged 1.0 eV. Six slower ones hadn't ended, and neither search can find a mechanism that wasn't among its routes.", "On our structures, mostly of non-metals, VASP's single points repeated 133 of r²SCAN+rVV10's barriers to 0.008 eV on average (1% of their mean size), and 159 reaction energies to 0.012 eV (1%). A finer k-mesh moved such values by under 0.01 eV on average (under 1%), and by 0.17 eV at most.", "Energies are electronic ones, extrapolated to no smearing, with no zero-point, thermal or entropy terms and no spin–orbit coupling. They hold for this slab and coverage, and the slab's size wasn't varied for this case."], "reacting_bonds": {"site_and_mechanism": "the Si atom enters the Ge–Cl bond", "bonds_to_form": ["Si91–Ge5", "Si91–Cl89"], "bonds_to_break": ["Ge5–Cl89"]}, "outcome": "One saddle was found on the path.", "values": [{"quantity": "barrier", "definition": "The energy of the saddle less that of the path's start.", "eV": {"r²SCAN+rVV10": 0.43, "CCSD(T) on a cluster": 0.63, "HSE06-D3(BJ)": 0.4, "rev-vdW-DF2": 0.46, "RPBE": 1.02, "ωB97M-V on a cluster": 0.59}, "agreement": "The slab's 3 methods with dispersion span 0.06 eV, or 14% of r²SCAN+rVV10's value.", "zero_point_term_to_add_eV": {"r²SCAN+rVV10": 0.01}}, {"quantity": "saddle's energy from the gas", "definition": "The energy of the saddle less that of the reactants apart. It's negative where the saddle lies below the gas's level.", "eV": {"r²SCAN+rVV10": 0.15, "CCSD(T) on a cluster": 0.3, "HSE06-D3(BJ)": 0.05, "rev-vdW-DF2": 0.21, "RPBE": 1.18, "ωB97M-V on a cluster": 0.26}, "agreement": "The slab's 3 methods with dispersion agree on the sign, and span 0.16 eV, or 107% of r²SCAN+rVV10's value. RPBE, without dispersion, has the same sign as r²SCAN+rVV10.", "zero_point_term_to_add_eV": {"r²SCAN+rVV10": 0.03}}, {"quantity": "reverse barrier", "definition": "The energy of the saddle less that of the path's end.", "eV": {"r²SCAN+rVV10": 1.84, "CCSD(T) on a cluster": 1.89, "HSE06-D3(BJ)": 1.79, "rev-vdW-DF2": 1.56, "RPBE": 1.55, "ωB97M-V on a cluster": 1.72}, "agreement": "The slab's 3 methods with dispersion span 0.28 eV, or 15% of r²SCAN+rVV10's value.", "zero_point_term_to_add_eV": {"r²SCAN+rVV10": -0.04}}, {"quantity": "largest rise", "definition": "Each method's own largest rise from one state to a later one, between the reactants and the products, among the states that it calculated. In r²SCAN+rVV10 it's from the path's start to the saddle.", "eV": {"r²SCAN+rVV10": 0.43, "CCSD(T) on a cluster": 0.63, "HSE06-D3(BJ)": 0.4, "rev-vdW-DF2": 0.46, "RPBE": 1.18, "ωB97M-V on a cluster": 0.59}, "agreement": "The slab's 3 methods with dispersion span 0.06 eV, or 14% of r²SCAN+rVV10's value.", "zero_point_term_to_add_eV": {"r²SCAN+rVV10": 0.01}}, {"quantity": "adsorption energy", "definition": "The energy of the path's start less that of the reactants apart. It's negative where the gas binds, before it reacts. Only places near the reacting sites were searched.", "eV": {"r²SCAN+rVV10": -0.28, "CCSD(T) on a cluster": -0.33, "HSE06-D3(BJ)": -0.35, "rev-vdW-DF2": -0.24, "RPBE": 0.17, "ωB97M-V on a cluster": -0.33}, "agreement": "The slab's 3 methods with dispersion agree on the sign, and span 0.11 eV, or 39% of r²SCAN+rVV10's value. RPBE, without dispersion, has the opposite sign to r²SCAN+rVV10.", "zero_point_term_to_add_eV": {"r²SCAN+rVV10": 0.01}}, {"quantity": "reaction energy", "definition": "The energy of the path's end less that of the reactants apart. It's negative where the step releases energy. The product is the minimum in which this path ends, and may not be the lowest.", "eV": {"r²SCAN+rVV10": -1.69, "CCSD(T) on a cluster": -1.59, "HSE06-D3(BJ)": -1.73, "rev-vdW-DF2": -1.35, "RPBE": -0.37, "ωB97M-V on a cluster": -1.46}, "agreement": "The slab's 3 methods with dispersion agree on the sign, and span 0.38 eV, or 22% of r²SCAN+rVV10's value. RPBE, without dispersion, has the same sign as r²SCAN+rVV10.", "zero_point_term_to_add_eV": {"r²SCAN+rVV10": 0.07}}], "rate_constants": {"about": "log₁₀ of rates in s⁻¹ over one saddle at one site, by harmonic transition-state theory. Each takes its method's energies, and r²SCAN+rVV10's quantum vibrations of the atoms that the zero-point terms cover, with those under 50 cm⁻¹ raised to that. The spread is that of the methods with dispersion. It isn't the whole error, since tunnelling, other paths, anharmonic motion and the other atoms' entropy are left out. None is given where a barrier is too low for the theory, or from a molecule that the method binds by under 3kT. They haven't been checked against measurements, and aren't rates of growth or etching.", "tables": [{"of": "From the gas over the saddle. It's for a free site and an ideal gas at 1 Torr, and holds while adsorbed molecules mostly desorb again. None is given where they would mostly fill the site.", "rates": [{"celsius": 300, "log10_per_second": {"r²SCAN+rVV10": -1.3, "CCSD(T) on a cluster": -2.6, "HSE06-D3(BJ)": -0.4, "rev-vdW-DF2": -1.9, "RPBE": -10.4, "ωB97M-V on a cluster": -2.3}, "spread_in_decades": 2.2}, {"celsius": 400, "log10_per_second": {"r²SCAN+rVV10": -1.0, "CCSD(T) on a cluster": -2.1, "HSE06-D3(BJ)": -0.2, "rev-vdW-DF2": -1.4, "RPBE": -8.7, "ωB97M-V on a cluster": -1.8}, "spread_in_decades": 1.9}, {"celsius": 500, "log10_per_second": {"r²SCAN+rVV10": -0.7, "CCSD(T) on a cluster": -1.7, "HSE06-D3(BJ)": -0.1, "rev-vdW-DF2": -1.1, "RPBE": -7.4, "ωB97M-V on a cluster": -1.4}, "spread_in_decades": 1.6}]}, {"of": "From the path's start over the saddle. The molecule can desorb instead, so this doesn't rank gases by how readily they react.", "rates": [{"celsius": 300, "log10_per_second": {"r²SCAN+rVV10": 7.3, "CCSD(T) on a cluster": 5.5, "HSE06-D3(BJ)": 7.5, "rev-vdW-DF2": 7.0, "RPBE": null, "ωB97M-V on a cluster": 5.8}, "spread_in_decades": 2.0}, {"celsius": 400, "log10_per_second": {"r²SCAN+rVV10": 7.9, "CCSD(T) on a cluster": 6.3, "HSE06-D3(BJ)": 8.0, "rev-vdW-DF2": 7.6, "RPBE": null, "ωB97M-V on a cluster": 6.6}, "spread_in_decades": 1.7}, {"celsius": 500, "log10_per_second": {"r²SCAN+rVV10": 8.3, "CCSD(T) on a cluster": 6.9, "HSE06-D3(BJ)": 8.4, "rev-vdW-DF2": 8.0, "RPBE": null, "ωB97M-V on a cluster": 7.2}, "spread_in_decades": 1.5}]}, {"of": "Backwards from the path's end over the saddle.", "rates": [{"celsius": 300, "log10_per_second": {"r²SCAN+rVV10": -2.9, "CCSD(T) on a cluster": -3.3, "HSE06-D3(BJ)": -2.4, "rev-vdW-DF2": -0.4, "RPBE": -0.3, "ωB97M-V on a cluster": -1.9}, "spread_in_decades": 2.9}, {"celsius": 400, "log10_per_second": {"r²SCAN+rVV10": -0.5, "CCSD(T) on a cluster": -0.9, "HSE06-D3(BJ)": -0.1, "rev-vdW-DF2": 1.6, "RPBE": 1.7, "ωB97M-V on a cluster": 0.4}, "spread_in_decades": 2.5}, {"celsius": 500, "log10_per_second": {"r²SCAN+rVV10": 1.3, "CCSD(T) on a cluster": 1.0, "HSE06-D3(BJ)": 1.6, "rev-vdW-DF2": 3.1, "RPBE": 3.2, "ωB97M-V on a cluster": 2.0}, "spread_in_decades": 2.1}]}]}, "states": {"about": "All of these are r²SCAN+rVV10's, unless a key names another method. An atom's number is its place in the cell, and a bonded neighbour is any atom within about 1.3 times the sum of the covalent radii, which at a saddle can be a mere contact. Energies count from the surface before the step, with any arriving gas far away. An imaginary wavenumber is from DFT's curvature along a direction that the optimiser's model gave, so its size is a lower limit. Bader's charges are left out where their basins were doubtful, and on a slab with covalent bonds between like atoms, where their signs can mislead. Löwdin's are on another scale, and are too positive by the electrons that their orbitals miss, as their mean shows. A slab's gap and edges are those of the whole thin slab at its k-points, surface states and underside included, so they aren't the material's own. Those points omit Γ, so they can overstate even the slab's gap, and serve only to compare states. Where a molecule has no bound empty level, its LUMO is a state of its box. The dipole is the whole cell's, and is positive where its positive end is on top.", "in_order": [{"state": "the surface before the step", "is": "a minimum", "lengths_Å": {"Ge5–Cl89": 2.15}, "bonded_neighbours_Å": {"Ge5": "Cl89 2.15, Ge18 2.44, Ge14 2.44, Ge17 2.44", "Cl89": "Ge5 2.15"}, "loewdin_charges_e": {"Ge5": 0.34, "Cl89": -0.19, "mean of all atoms": 0.03}, "gap_eV": {"r²SCAN+rVV10": 1.17, "HSE06-D3(BJ)": 1.54}, "band_edges_from_the_vacuum_eV": {"r²SCAN+rVV10": {"highest_filled": -6.24, "lowest_empty": -5.07}, "HSE06-D3(BJ)": {"highest_filled": -6.49, "lowest_empty": -4.95}}, "dipole_e_Å": -1.17}, {"state": "the arriving gas", "is": "a molecule of SiCl₂", "bonded_neighbours_Å": {"Si91": "Cl92 2.08, Cl93 2.08"}, "loewdin_charges_e": {"Si91": 0.6, "mean of all atoms": 0.06}, "homo_lumo_gap_eV": {"r²SCAN+rVV10": 3.3, "HSE06-D3(BJ)": 4.12}}, {"state": "the path's start", "is": "a minimum", "energy_eV": -0.28, "lengths_Å": {"Si91–Ge5": 5.55, "Si91–Cl89": 3.75, "Ge5–Cl89": 2.16}, "bonded_neighbours_Å": {"Ge5": "Cl89 2.16, Ge18 2.43, Ge14 2.44, Ge17 2.44", "Cl89": "Ge5 2.16", "Si91": "Cl93 2.09, Cl92 2.09"}, "loewdin_charges_e": {"Ge5": 0.34, "Cl89": -0.19, "Si91": 0.57, "mean of all atoms": 0.03}, "gap_eV": {"r²SCAN+rVV10": 1.17, "HSE06-D3(BJ)": 1.54}, "dipole_e_Å": -1.23}, {"state": "the saddle", "is": "a saddle", "energy_eV": 0.15, "lengths_Å": {"Si91–Ge5": 3.0, "Si91–Cl89": 2.4, "Ge5–Cl89": 2.31}, "angles_deg": {"Cl89–Ge5–Si91": 52, "Ge5–Cl89–Si91": 79}, "imaginary_wavenumber_per_cm": 99, "bonded_neighbours_Å": {"Ge5": "Cl89 2.31, Ge14 2.45, Ge18 2.45, Ge17 2.48", "Cl89": "Ge5 2.31, Si91 2.40", "Si91": "Cl92 2.08, Cl93 2.08, Cl89 2.40"}, "loewdin_charges_e": {"Ge5": 0.27, "Cl89": -0.1, "Si91": 0.56, "mean of all atoms": 0.03}, "gap_eV": {"r²SCAN+rVV10": 1.1, "HSE06-D3(BJ)": 1.47}, "dipole_e_Å": -1.27}, {"state": "the path's end", "is": "a minimum", "energy_eV": -1.69, "lengths_Å": {"Si91–Ge5": 2.47, "Si91–Cl89": 2.02, "Ge5–Cl89": 3.71}, "bonded_neighbours_Å": {"Ge5": "Si91 2.47, Ge17 2.47, Ge14 2.47, Ge18 2.47", "Cl89": "Si91 2.02", "Si91": "Cl89 2.02, Cl93 2.02, Cl92 2.02, Ge5 2.47"}, "loewdin_charges_e": {"Ge5": -0.02, "Cl89": -0.17, "Si91": 0.96, "mean of all atoms": 0.03}, "gap_eV": {"r²SCAN+rVV10": 1.19, "HSE06-D3(BJ)": 1.55}, "dipole_e_Å": -1.04}]}, "structures": {"about": "Positions in Å of the reacting groups and the atoms that hold them, with the vacuum along +z. The slab is periodic in its plane, so two bonded atoms may be printed a cell apart. The minima and saddles are r²SCAN+rVV10's.", "the path's start": "Ge5 2.01 5.77 18.09; Ge14 2.01 3.46 17.32; Ge17 0.01 6.93 17.32; Ge18 4.01 6.93 17.32; Cl89 2.00 5.78 20.24; Si91 4.14 4.54 23.06; Cl92 3.81 6.59 23.27; Cl93 2.20 3.79 23.26", "the saddle": "Ge5 2.05 5.74 18.28; Ge14 2.02 3.43 17.45; Ge17 0.07 6.89 17.33; Ge18 4.03 6.92 17.45; Cl89 1.16 6.23 20.35; Si91 3.18 5.09 20.98; Cl92 3.88 6.54 22.29; Cl93 2.31 3.76 22.31", "the path's end": "Ge5 2.01 5.77 18.44; Ge14 2.05 3.51 17.44; Ge17 0.04 6.86 17.44; Ge18 3.95 6.93 17.45; Cl89 0.15 5.88 21.66; Si91 2.02 5.77 20.91; Cl92 3.05 7.36 21.61; Cl93 2.88 4.10 21.64"}, "run_times": ["relaxations with the learned potential PET-MAD and D3(BJ) (90 atoms): 25 s on 8 vCPUs (AMD EPYC).", "search for the step's paths with the learned potential PET-MAD and D3(BJ) (93 atoms): 576 s on 16 vCPUs (AMD EPYC).", "r²SCAN+rVV10 relaxation in our DFT code, with the learned potential PET-MAD choosing the steps, 2 runs (90 to 93 atoms): 130 to 141 s each on 16 vCPUs (AMD EPYC, Intel Xeon).", "r²SCAN+rVV10 single point in our DFT code, with a search for lower electronic states, 5 runs (90 to 93 atoms): 185 to 528 s each on 16 vCPUs (AMD EPYC, Intel Xeon).", "r²SCAN+rVV10 relaxation of a molecule in our DFT code, with the learned potential PET-MAD choosing the steps (3 atoms): 15 s on 8 vCPUs (AMD EPYC).", "r²SCAN+rVV10 single point of a molecule in our DFT code, with a search for lower electronic states (3 atoms): 24 s on 8 vCPUs (AMD EPYC).", "r²SCAN+rVV10 search for saddles and their ends in our DFT code, with the learned potential PET-MAD choosing the steps (93 atoms): 993 s on 16 vCPUs (AMD EPYC).", "rev-vdW-DF2 single point of a molecule in our DFT code, with a search for lower electronic states (3 atoms): 11 s on 8 vCPUs (AMD EPYC).", "RPBE single point of a molecule in our DFT code, with a search for lower electronic states (3 atoms): 6 s on 8 vCPUs (AMD EPYC).", "HSE06-D3(BJ) single point of a molecule in our DFT code, with a search for lower electronic states (3 atoms): 16 s on 8 vCPUs (AMD EPYC).", "rev-vdW-DF2 single point in our DFT code, with a search for lower electronic states (90 atoms): 210 s on 16 vCPUs (Intel Xeon).", "RPBE single point in our DFT code, with a search for lower electronic states (90 atoms): 189 s on 16 vCPUs (Intel Xeon).", "HSE06-D3(BJ) single point in our DFT code, with a search for lower electronic states (90 atoms): 1,581 s on 16 vCPUs (AMD EPYC 9755).", "rev-vdW-DF2 single points on 3 structures in our DFT code, with a search for lower electronic states (93 atoms): 489 s on 16 vCPUs (AMD EPYC).", "RPBE single points on 3 structures in our DFT code, with a search for lower electronic states (93 atoms): 890 s on 16 vCPUs (Intel Xeon).", "HSE06-D3(BJ) single points on 3 structures in our DFT code, with a search for lower electronic states (93 atoms): 3,016 s on 16 vCPUs (AMD EPYC).", "r²SCAN+rVV10 force constants by finite differences in our DFT code, 4 runs (90 to 93 atoms): 599 to 1,856 s each on 16 vCPUs (AMD EPYC, AMD EPYC 9755, Intel Xeon).", "r²SCAN+rVV10 force constants by finite differences in our DFT code (3 atoms): 42 s on 8 vCPUs (AMD EPYC).", "single points of a molecule or a capped cluster in HSE06-D3(BJ), ωB97M-V, r²SCAN+rVV10, in a triple-zeta basis, in our DFT code, 5 runs (3 to 17 atoms): 6 to 66 s each on 8 vCPUs (AMD EPYC, AMD EPYC 9755).", "CCSD(T) of a molecule or a capped cluster in a triple-zeta basis, with MP2 in a quadruple-zeta one, in our DFT code (14 atoms): 60 s on 16 vCPUs (Intel Xeon).", "CCSD(T) of a molecule or a capped cluster in a triple-zeta basis, with MP2 in a quadruple-zeta one, in our DFT code (3 atoms): 19 s on 8 vCPUs (Intel Xeon).", "CCSD(T) of a molecule or a capped cluster in a triple-zeta basis, with MP2 in a quadruple-zeta one, in our DFT code, 3 runs (17 atoms): 122 to 142 s each on 32 vCPUs (Intel Xeon)."]}